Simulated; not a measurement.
{"formula": "Sc2ZrNi9", "space_group": "R-3m", "property": "magnetocrystalline anisotropy and orbital moments", "method": {"name": "r²SCAN with spin–orbit coupling, in the projected form, by second variation, summed by tetrahedra, without the spins' canting", "program": "dft", "known_error": "On 20 ferromagnetic metals in our tests, given their measured structures and orders, it had the measured easy direction for 16 and the anisotropy constant within a factor of two for 10, but another order can reverse its sign. r²SCAN has no unique form for spins that can tilt. On 60 random magnets with small cells, in the DFT code but with smearing, older PAW data and coarser k-meshes, the spin–orbit part in its multicollinear form, which we trust less, differed from the projected form's by a median of 21%, and had the other sign for 6."}, "notes": ["The anisotropy is for 0 K, and includes the dipolar energy. We haven't tested the orbital moments against measurements.", "An element's sites are numbered as they come in the structure."], "caution": "Some of these results are doubtful; see the notes after them.", "structure": {"cell": {"a": 4.768, "c": 23.543}, "sites": [["Sc", "6c", 0, 0, 0.1392], ["Zr", "3a", 0, 0, 0], ["Ni", "3b", 0, 0, 0.5], ["Ni", "6c", 0, 0, 0.3338], ["Ni", "18h", 0.1652, 0.8348, 0.2497]], "relaxed_in": "r²SCAN", "starting_structure": "a calculated one from the Alexandria database"}, "values": {"anisotropy_constant_MJ_per_m3": 0.055, "anisotropy_energy_meV_per_magnetic_atom": 0.0059, "easy_axis": "c", "direction_is_clear_of_the_k_point_error": false, "spin_magnetisation_T": 0.1, "orbital_moments_μB": {"spins along c": {"Sc": -0.002, "Zr": -0.004, "Ni1": 0.012, "Ni2": 0.008, "Ni3": 0.015}, "spins along a": {"Sc": -0.003, "Zr": -0.004, "Ni1": 0.011, "Ni2": 0.013, "Ni3": 0.016}}}, "ground_state": {"method": "r²SCAN", "program": "dft", "energy_above_hull_meV_per_atom": 12, "magnetic_order": "ferromagnetic", "kind_of_order_is_decided_in_this_method": false}, "notes_on_the_results": {"notes": ["Spin–orbit coupling is added to the collinear state by second variation. In r²SCAN the spin moments within atomic spheres are Sc −0.07, Zr −0.08, Ni1 0.22, Ni2 0.17, Ni3 0.24 μB.", "The easy axis comes out as c. Spins at right angles to it, along a, cost 0.0059 meV per magnetic atom more, so K = 0.055 MJ/m³, to within about 0.056 from the k-points and how they are summed. K is too near its error, so which direction is easier isn't settled.", "In meV per magnetic atom, the energy along a less that along c is made of −0.0061 from spin–orbit coupling in second variation with smearing, +0.0120 from removing the smearing and +0.0001 from the dipolar fields between the atoms (without a sample's shape). Half the change in each element's spin–orbit energy is Sc −0.0001, Zr −0.0002, Ni −0.0059. That splits what two elements cause together equally between them, and would add up to the first part if second order were exact. The shares leave out what removing the smearing adds, so they are at best a rough guide to which element causes the anisotropy.", "Orbital moments are means over a site's atoms, projected on orthogonalised (Löwdin) atomic orbitals, in second variation, and positive where parallel to the atom's spin.", "The anisotropy field 2|K|/M would be 1.35 T and the hardness 2.55, but no field, magnetic hardness or energy product is given as a value, since K's sign isn't settled.", "The dipolar part is summed over the spin density of the run without spin–orbit coupling. It leaves out each atom's field on itself, taking an atom to be all the points that lie nearest to it.", "In its projected form, r²SCAN sees the spin density only along the direction that is being tested, so a tilt of the spins away from that direction has no exchange field. Symmetry lets the spins cant when they lie along some of these directions. The projected form leaves out the energy of that canting, which can exceed the whole anisotropy, and reverse its sign.", "The finest k-mesh has 2,048 points. The directions' energies are summed on it by tetrahedra, which have no smearing but converge more slowly with the k-mesh. The density, the spin and orbital moments and the elements' shares have a Gaussian smearing of 0.1 eV. The PAW data and the cutoff, of 528 eV, are the defaults of the DFT code.", "The remaining notes are on the crystal's structure and ground state.", "The magnetic order is undecided, since the lowest states are too close to rank with confidence. DFT often gives a metal weak moments that the real one lacks, so this one's may not be real."]}, "run_times": {"this_property": ["r²SCAN single point (12 atoms, 256 k-points, spin-polarised): 33 s on 4 vCPUs (Intel Xeon).", "NumPy and SciPy, dipolar sum over the spin density: 7 s on 4 vCPUs (Intel Xeon).", "r²SCAN single point with force-theorem magnetic anisotropy, continued from the converged state (12 atoms, 256 k-points, 2,048-point k-mesh for the non-self-consistent bands, spin-polarised): 5.0 min on 4 vCPUs (Intel Xeon).", "Together these used 23 vCPU-minutes."]}}